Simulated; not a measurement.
{"formula": "PuPt", "space_group": "Cmcm", "property": "electric field gradients and quadrupole couplings", "method": {"name": "r²SCAN", "program": "dft", "known_error": "These runs use the DFT code's usual PAW data, as the ground state did."}, "notes": ["The gradients are for atoms at rest. Vzz is the tensor's principal value of largest size.", "Spin–orbit coupling is left out, which can move the gradients at and beside Pu and Pt. In our tests it moved some heavy elements' by next to nothing, and Bi's in Bi₂Se₃ by over half.", "We haven't compared a gradient at Pt with measurement, so the known error doesn't cover it.", "The gradients are those of the magnetic state, whose order, uneven filling of the orbitals or slight distortion can give a site a gradient or an asymmetry that the structure's symmetry forbids. Where it makes a site's atoms differ, the largest is given.", "The remaining notes are on the crystal's structure and ground state.", "A partly filled 5f shell has several states in r²SCAN, and a calculation can end in one that is up to 0.1 eV per atom above the lowest, with another gap and another ranking of the magnetic orders. In our tests, r²SCAN's volumes for metals with moments on plutonium ran from 6% too small to 10% too large.", "The ground state's moments on plutonium are the spins alone, without the orbital moments that spin–orbit coupling brings. The real moments on plutonium, and their order, may be quite different, and in many such metals they vanish.", "DFT can miss strong correlation in the 5f bands of plutonium, so the real states at the Fermi level may be quite different.", "r²SCAN can give a metal moments that are too large, or that the real one lacks, and can choose the wrong order."], "caution": "Some of these results are doubtful; see the notes after them.", "values": {"sites": {"Pu": {"Vzz_1e21_V_per_m2": null}, "Pt": {"Vzz_1e21_V_per_m2": 13.5, "asymmetry": 0.46, "Vzz_axis": "along a"}}}, "structure": {"cell": {"a": 3.883, "b": 10.869, "c": 4.392}, "sites": [["Pu", "4c", 0, 0.1375, 0.25], ["Pt", "4c", 0, 0.4102, 0.25]], "relaxed_in": "r²SCAN", "starting_structure": "a calculated one from the Materials Project"}, "ground_state": {"method": "r²SCAN", "program": "dft", "energy_above_hull_meV_per_atom": 0, "magnetic_order": "antiferromagnetic", "kind_of_order_is_decided_in_this_method": false}, "notes_on_the_results": {"notes": ["In 10²¹ V/m², Vzz comes out as −4.7 (asymmetry 0.84) at Pu. That isn't given as a value, since the f shell may be partly filled, and this calculation can't be relied on for which of its orbitals are filled.", "By Löwdin's projections in the DFT code, Pt's d orbitals hold 8.93 electrons, and dxy + dx²−y² − (dxz + dyz)/2 − dz² is −0.03, with z along the axis of Vzz. These counts move charge from anions to cations, so they compare only between sites with like neighbours, and to about 0.03 electron. A positive imbalance makes Vzz more positive, but uneven p orbitals, which aren't counted, often outweigh it.", "The gradient at Pt is what is left of large parts that cancel.", "Where the asymmetry is near 1, Vzz's sign and axis say little.", "The remaining notes are on the crystal's structure and ground state.", "The magnetic order is undecided, since the lowest states are too close to rank with confidence.", "Spin–orbit coupling takes the ground state's density of states at the Fermi level from 0.85 to 1.10 per eV per atom. So large a change may come from a sharp peak, and is then unreliable."]}, "run_times": {"this_property": ["r²SCAN single point with electric field gradients (8 atoms, 2,160 k-points, spin-polarised): 2.5 min on 16 vCPUs (Intel Xeon).", "r²SCAN single point with electric field gradients on a coarser k-mesh as a check (8 atoms, 1,080 k-points, spin-polarised): 1.7 min on 16 vCPUs (Intel Xeon).", "r²SCAN single point (8 atoms, 1,080 k-points, spin-polarised): 67 s on 16 vCPUs (AMD EPYC).", "Together these used 84 vCPU-minutes."]}}